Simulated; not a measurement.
{"formula": "WAlSi", "space_group": "P3_212", "property": "electric field gradients and quadrupole couplings", "method": {"name": "r²SCAN", "program": "dft", "known_error": "In our tests on 74 crystals, 83 quadrupole couplings of various elements lay typically 10% from the measured ones, and within 25% four times in five, though small ones can be far off."}, "notes": ["The gradients are for atoms at rest. Vzz is the tensor's principal value of largest size. A coupling is the size of eQVzz/h, for the isotope's tabulated quadrupole moment Q (Stone, IAEA, INDC(NDS)-0833, 2021).", "Spin–orbit coupling is left out, which can move the gradients at and beside W. In our tests it moved some heavy elements' by next to nothing, and Bi's in Bi₂Se₃ by over half.", "We haven't compared a gradient at W with measurement, so the known error doesn't cover it."], "caution": "Some of these results are doubtful; see the notes after them.", "structure": {"cell": {"a": 4.727, "c": 6.584}, "sites": [["W", "3a", 0.1601, 0.8399, "2/3"], ["Al", "3a", 0.5, 0.5, "2/3"], ["Si", "3a", 0.8254, 0.1746, "2/3"]], "relaxed_in": "r²SCAN", "starting_structure": "a calculated one, made by putting other elements into a structure from the Materials Project or the Crystallography Open Database and relaxing it with the learned potential PET-OMat"}, "values": {"sites": {"W": {"Vzz_1e21_V_per_m2": -13.3, "asymmetry": 0.0}, "Al": {"Vzz_1e21_V_per_m2": -2.26, "asymmetry": 0.12, "Vzz_axis": "at 71° to its shortest bond (to Si)", "isotope": "27Al", "quadrupole_coupling_size_MHz": 8.01, "highest_NQR_line_MHz": 2.4}, "Si": {"Vzz_1e21_V_per_m2": -1.95, "asymmetry": 0.02}}}, "ground_state": {"method": "r²SCAN", "program": "dft", "energy_above_hull_meV_per_atom": 0, "magnetic_order": "none"}, "notes_on_the_results": {"notes": ["Among the atoms of Al, Vzz lies along 3 different directions.", "By Löwdin's projections, Al's p orbital along the axis of Vzz holds 0.83 electrons, and the two across it 0.70 each on average. These counts move charge from anions to cations, so they compare only between sites with like neighbours, and to about 0.03 electron. In our tests an imbalance of under 0.2 electron followed the gradient poorly.", "At W and Si, a coarser mesh of k-points may change the gradient by up to a quarter, or by 0.04 × 10²¹ V/m² where it is small."]}, "run_times": {"this_property": ["r²SCAN single point with electric field gradients, 2 runs (9 atoms): 14 s (3,000 k-points) and 14 s (1,536 k-points) on 16 vCPUs (AMD EPYC).", "r²SCAN single point (9 atoms, 648 k-points): 17 s on 4 vCPUs (AMD EPYC).", "Together these used 8.6 vCPU-minutes."]}}